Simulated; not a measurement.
{"formula": "Y7PBr12", "space_group": "R-3", "property": "Bader charges", "method": {"name": "r²SCAN+rVV10, with Bader's analysis of the density", "program": "our DFT code", "known_error": "In our tests on over 100 crystals, our DFT code's and VASP's mean charges of an element differed by 0.01 e in the median, and by about 0.3 e at most, in perchlorates, where our DFT code's match a calculation with all the electrons."}, "notes": ["Sites are numbered by element in the order of the structure's list, and are given only where an element's atoms differ by 0.05 e or more.", "A Bader charge is not an oxidation state: in a salt it's usually smaller, and in an alloy it also counts how the atoms share the space.", "Our own script averages the atoms' charges, and gives any maximum of the density on a bond between two like atoms of a non-metal or metalloid to those atoms."], "caution": "The crystal's structure or ground state is in some doubt; see the notes after the results.", "structure": {"cell": {"a": 14.431, "c": 9.726}, "sites": [["Y", "3a", 0, 0, 0], ["Y", "18f", 0.0467, 0.1664, 0.3483], ["P", "3b", 0, 0, 0.5], ["Br", "18f", 0.0202, 0.5877, 0.1652], ["Br", "18f", 0.0515, 0.1837, 0.8401]], "relaxed_in": "r²SCAN+rVV10", "starting_structure": "a calculated one from the Alexandria database"}, "values": {"mean_charges_e": {"Y": 1.73, "P": -2.73, "Br": -0.78}, "charges_of_unlike_sites_e": {"Y1": 1.92, "Y2": 1.7}, "mean_basin_volumes_Å3": {"Y": 16.2, "P": 30.9, "Br": 36.5}}, "ground_state": {"method": "r²SCAN+rVV10", "program": "our DFT code", "energy_above_hull_meV_per_atom": 3, "magnetic_order": "none"}, "notes_on_the_results": {"notes": ["The remaining notes are on the crystal's structure and ground state.", "In r²SCAN+rVV10, a gap as narrow as this crystal's is often half the real one, or less."]}, "run_times": {"this_property": ["Our DFT code, r²SCAN+rVV10 single point with Bader charges (20 atoms, 176 k-points): 35 s on 16 vCPUs (Intel Xeon)."]}}